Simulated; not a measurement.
{"series": "Responses to fields and strains: AlN with 8 X on cation sites, in a cell of 48 formula units, with the dopants filling adjacent basal planes in turn, stress-free", "what_changes": "the element X", "about": "These values are gathered from the members' own records, and the series may have further members that aren't given here. A pair of members is compared in the methods that have both. The methods disagree on it if two put it in opposite orders, each by more than any stated margin, and it's otherwise too close to tell if one is within that margin. Signs are counted likewise. A percentage is null where the mean size is within the margin. Agreement between methods doesn't show that they're right.", "quantities": [{"quantity": "the wurtzite phase's static permittivity along c", "methods_and_checks": ["DFT, for one domain at 0 K, from structures that the learned potential PET-MAD proposed. Each functional has its own relaxations. Against measurements, the static permittivity of stress-free cells in r²SCAN+rVV10 had errors of −35 to +15% (9 values) in AlN and its alloys."], "members": [{"member": "Sc", "r²SCAN+rVV10": 10.03, "r²SCAN": 10.07, "PBEsol": 10.8, "LDA": 10.55, "HSE06": 9.96}, {"member": "B", "r²SCAN+rVV10": 9.44, "r²SCAN": 9.46, "PBEsol": 10.14, "LDA": 9.88, "HSE06": 9.4}, {"member": "Y", "r²SCAN+rVV10": 10.1, "r²SCAN": 10.14, "PBEsol": 10.82, "LDA": 10.57, "HSE06": 10.01}, {"member": "La", "r²SCAN+rVV10": 12.56, "r²SCAN": 12.69, "PBEsol": 13.36, "LDA": 13.09, "HSE06": 12.32}, {"member": "In", "r²SCAN+rVV10": 9.57, "r²SCAN": 9.61, "PBEsol": 10.28, "LDA": 9.97, "HSE06": 9.48}], "agreement": {"margin": 0.05, "all methods": {"on_each_member's_sign": {"agree": 5, "disagree": 0}, "on_each_pair's_order": {"agree": 9, "disagree": 0, "too_close_to_tell": 1}}, "r²SCAN against r²SCAN+rVV10": {"on_each_member's_sign": {"agree": 5, "disagree": 0}, "on_each_pair's_order": {"agree": 10, "disagree": 0}, "mean_difference": 0.054, "mean_absolute_difference_as_percent_of_the_mean_size": 0.5, "mean_absolute_difference_in_changes_between_members_as_percent_of_their_mean_size": 3.2}, "PBEsol against r²SCAN+rVV10": {"on_each_member's_sign": {"agree": 5, "disagree": 0}, "on_each_pair's_order": {"agree": 9, "disagree": 0, "too_close_to_tell": 1}, "mean_difference": 0.74, "mean_absolute_difference_as_percent_of_the_mean_size": 7.2, "mean_absolute_difference_in_changes_between_members_as_percent_of_their_mean_size": 3.8}, "LDA against r²SCAN+rVV10": {"on_each_member's_sign": {"agree": 5, "disagree": 0}, "on_each_pair's_order": {"agree": 9, "disagree": 0, "too_close_to_tell": 1}, "mean_difference": 0.472, "mean_absolute_difference_as_percent_of_the_mean_size": 4.6, "mean_absolute_difference_in_changes_between_members_as_percent_of_their_mean_size": 5.0}, "HSE06 against r²SCAN+rVV10": {"on_each_member's_sign": {"agree": 5, "disagree": 0}, "on_each_pair's_order": {"agree": 9, "disagree": 0, "too_close_to_tell": 1}, "mean_difference": -0.106, "mean_absolute_difference_as_percent_of_the_mean_size": 1.0, "mean_absolute_difference_in_changes_between_members_as_percent_of_their_mean_size": 6.2}}}, {"quantity": "the wurtzite phase's e33, in C/m²", "methods_and_checks": ["DFT, for one domain at 0 K, from structures that the learned potential PET-MAD proposed. Each functional has its own relaxations. Against measurements, the constants e of stress-free cells in r²SCAN+rVV10 had errors of −13 to +24% (14 values) in AlN and its alloys."], "members": [{"member": "Sc", "r²SCAN+rVV10": 1.55, "r²SCAN": 1.5, "PBEsol": 1.64, "LDA": 1.71, "HSE06": 1.56}, {"member": "B", "r²SCAN+rVV10": 1.59, "r²SCAN": 1.55, "PBEsol": 1.69, "LDA": 1.74, "HSE06": 1.63}, {"member": "Y", "r²SCAN+rVV10": 1.32, "r²SCAN": 1.27, "PBEsol": 1.42, "LDA": 1.48, "HSE06": 1.33}, {"member": "La", "r²SCAN+rVV10": 1.33, "r²SCAN": 1.22, "PBEsol": 1.51, "LDA": 1.62, "HSE06": 1.22}, {"member": "In", "r²SCAN+rVV10": 1.3, "r²SCAN": 1.25, "PBEsol": 1.35, "LDA": 1.41, "HSE06": 1.31}], "agreement": {"margin": 0.015, "all methods": {"on_each_member's_sign": {"agree": 5, "disagree": 0}, "on_each_pair's_order": {"agree": 8, "disagree": 2}}, "r²SCAN against r²SCAN+rVV10": {"on_each_member's_sign": {"agree": 5, "disagree": 0}, "on_each_pair's_order": {"agree": 8, "disagree": 1, "too_close_to_tell": 1}, "mean_difference": -0.06, "mean_absolute_difference_as_percent_of_the_mean_size": 4.2, "mean_absolute_difference_in_changes_between_members_as_percent_of_their_mean_size": 17.3}, "PBEsol against r²SCAN+rVV10": {"on_each_member's_sign": {"agree": 5, "disagree": 0}, "on_each_pair's_order": {"agree": 9, "disagree": 0, "too_close_to_tell": 1}, "mean_difference": 0.104, "mean_absolute_difference_as_percent_of_the_mean_size": 7.3, "mean_absolute_difference_in_changes_between_members_as_percent_of_their_mean_size": 33.3}, "LDA against r²SCAN+rVV10": {"on_each_member's_sign": {"agree": 5, "disagree": 0}, "on_each_pair's_order": {"agree": 9, "disagree": 0, "too_close_to_tell": 1}, "mean_difference": 0.174, "mean_absolute_difference_as_percent_of_the_mean_size": 12.3, "mean_absolute_difference_in_changes_between_members_as_percent_of_their_mean_size": 45.7}, "HSE06 against r²SCAN+rVV10": {"on_each_member's_sign": {"agree": 5, "disagree": 0}, "on_each_pair's_order": {"agree": 8, "disagree": 1, "too_close_to_tell": 1}, "mean_difference": -0.008, "mean_absolute_difference_as_percent_of_the_mean_size": 2.5, "mean_absolute_difference_in_changes_between_members_as_percent_of_their_mean_size": 37.0}}}, {"quantity": "the wurtzite phase's d33 with its plane clamped, in pm/V", "methods_and_checks": ["DFT, for one domain at 0 K, from structures that the learned potential PET-MAD proposed. Each functional has its own relaxations. Against measurements, the constants d of stress-free cells in r²SCAN+rVV10 had errors of −22 to +28% (9 values) in AlN and its alloys."], "members": [{"member": "Sc", "r²SCAN+rVV10": 4.88, "r²SCAN": 4.71, "PBEsol": 5.64, "LDA": 5.65, "HSE06": 4.97}, {"member": "B", "r²SCAN+rVV10": 3.99, "r²SCAN": 3.91, "PBEsol": 4.57, "LDA": 4.5, "HSE06": 4.13}, {"member": "Y", "r²SCAN+rVV10": 4.25, "r²SCAN": 4.1, "PBEsol": 4.95, "LDA": 4.91, "HSE06": 4.33}, {"member": "La", "note": "Its own record lists a doubt. The wurtzite phase's softest strain has a modulus of 7 GPa in r²SCAN+rVV10, 12 GPa in r²SCAN, 12 GPa in PBEsol, 10 GPa in LDA and 13 GPa in HSE06, so the constants d that involve it are uncertain.", "r²SCAN+rVV10": 4.73, "r²SCAN": 4.39, "PBEsol": 5.69, "LDA": 5.83, "HSE06": 4.36}, {"member": "In", "r²SCAN+rVV10": 3.5, "r²SCAN": 3.4, "PBEsol": 3.92, "LDA": 3.88, "HSE06": 3.57}], "agreement": {"margin": 0.05, "all methods": {"on_each_member's_sign": {"agree": 5, "disagree": 0}, "on_each_pair's_order": {"agree": 8, "disagree": 1, "too_close_to_tell": 1}}, "r²SCAN against r²SCAN+rVV10": {"on_each_member's_sign": {"agree": 5, "disagree": 0}, "on_each_pair's_order": {"agree": 10, "disagree": 0}, "mean_difference": -0.168, "mean_absolute_difference_as_percent_of_the_mean_size": 3.9, "mean_absolute_difference_in_changes_between_members_as_percent_of_their_mean_size": 16.9}, "PBEsol against r²SCAN+rVV10": {"on_each_member's_sign": {"agree": 5, "disagree": 0}, "on_each_pair's_order": {"agree": 9, "disagree": 0, "too_close_to_tell": 1}, "mean_difference": 0.684, "mean_absolute_difference_as_percent_of_the_mean_size": 16.0, "mean_absolute_difference_in_changes_between_members_as_percent_of_their_mean_size": 36.0}, "LDA against r²SCAN+rVV10": {"on_each_member's_sign": {"agree": 5, "disagree": 0}, "on_each_pair's_order": {"agree": 9, "disagree": 1}, "mean_difference": 0.684, "mean_absolute_difference_as_percent_of_the_mean_size": 16.0, "mean_absolute_difference_in_changes_between_members_as_percent_of_their_mean_size": 48.6}, "HSE06 against r²SCAN+rVV10": {"on_each_member's_sign": {"agree": 5, "disagree": 0}, "on_each_pair's_order": {"agree": 9, "disagree": 0, "too_close_to_tell": 1}, "mean_difference": 0.002, "mean_absolute_difference_as_percent_of_the_mean_size": 3.5, "mean_absolute_difference_in_changes_between_members_as_percent_of_their_mean_size": 29.7}}}, {"quantity": "the wurtzite phase's thickness coupling kt², in %", "methods_and_checks": ["DFT, for one domain at 0 K, from structures that the learned potential PET-MAD proposed. Each functional has its own relaxations. Against measurements, the coupling of stress-free cells in r²SCAN+rVV10 had errors of −4 to +94% (7 values) in AlN and its alloys."], "members": [{"member": "Sc", "r²SCAN+rVV10": 7.8, "r²SCAN": 7.3, "PBEsol": 8.8, "LDA": 9.4, "HSE06": 8.1}, {"member": "B", "r²SCAN+rVV10": 7.1, "r²SCAN": 6.8, "PBEsol": 7.9, "LDA": 8.2, "HSE06": 7.5}, {"member": "Y", "r²SCAN+rVV10": 5.9, "r²SCAN": 5.5, "PBEsol": 6.8, "LDA": 7.2, "HSE06": 6.1}, {"member": "La", "r²SCAN+rVV10": 5.4, "r²SCAN": 4.5, "PBEsol": 6.8, "LDA": 7.5, "HSE06": 4.7}, {"member": "In", "r²SCAN+rVV10": 5.1, "r²SCAN": 4.8, "PBEsol": 5.5, "LDA": 5.8, "HSE06": 5.3}], "agreement": {"margin": 0.15, "all methods": {"on_each_member's_sign": {"agree": 5, "disagree": 0}, "on_each_pair's_order": {"agree": 8, "disagree": 2}}, "r²SCAN against r²SCAN+rVV10": {"on_each_member's_sign": {"agree": 5, "disagree": 0}, "on_each_pair's_order": {"agree": 9, "disagree": 1}, "mean_difference": -0.48, "mean_absolute_difference_as_percent_of_the_mean_size": 7.7, "mean_absolute_difference_in_changes_between_members_as_percent_of_their_mean_size": 19.7}, "PBEsol against r²SCAN+rVV10": {"on_each_member's_sign": {"agree": 5, "disagree": 0}, "on_each_pair's_order": {"agree": 9, "disagree": 0, "too_close_to_tell": 1}, "mean_difference": 0.9, "mean_absolute_difference_as_percent_of_the_mean_size": 14.4, "mean_absolute_difference_in_changes_between_members_as_percent_of_their_mean_size": 31.0}, "LDA against r²SCAN+rVV10": {"on_each_member's_sign": {"agree": 5, "disagree": 0}, "on_each_pair's_order": {"agree": 9, "disagree": 1}, "mean_difference": 1.36, "mean_absolute_difference_as_percent_of_the_mean_size": 21.7, "mean_absolute_difference_in_changes_between_members_as_percent_of_their_mean_size": 46.5}, "HSE06 against r²SCAN+rVV10": {"on_each_member's_sign": {"agree": 5, "disagree": 0}, "on_each_pair's_order": {"agree": 9, "disagree": 1}, "mean_difference": 0.08, "mean_absolute_difference_as_percent_of_the_mean_size": 5.8, "mean_absolute_difference_in_changes_between_members_as_percent_of_their_mean_size": 32.4}}}, {"quantity": "the wurtzite phase's C33, in GPa", "methods_and_checks": ["DFT, for one domain at 0 K, from structures that the learned potential PET-MAD proposed. Each functional has its own relaxations. Against measurements, the stiffness of stress-free cells in r²SCAN+rVV10 had errors of −16 to +14% (19 values) in AlN and its alloys."], "members": [{"member": "Sc", "r²SCAN+rVV10": 317.0, "r²SCAN": 318.0, "PBEsol": 291.0, "LDA": 303.0, "HSE06": 315.0}, {"member": "B", "r²SCAN+rVV10": 399.0, "r²SCAN": 398.0, "PBEsol": 369.0, "LDA": 387.0, "HSE06": 396.0}, {"member": "Y", "r²SCAN+rVV10": 311.0, "r²SCAN": 310.0, "PBEsol": 287.0, "LDA": 301.0, "HSE06": 307.0}, {"member": "La", "r²SCAN+rVV10": 282.0, "r²SCAN": 278.0, "PBEsol": 266.0, "LDA": 277.0, "HSE06": 279.0}, {"member": "In", "r²SCAN+rVV10": 370.0, "r²SCAN": 368.0, "PBEsol": 344.0, "LDA": 362.0, "HSE06": 368.0}], "agreement": {"margin": 1.5, "all methods": {"on_each_member's_sign": {"agree": 5, "disagree": 0}, "on_each_pair's_order": {"agree": 10, "disagree": 0}}, "r²SCAN against r²SCAN+rVV10": {"on_each_member's_sign": {"agree": 5, "disagree": 0}, "on_each_pair's_order": {"agree": 10, "disagree": 0}, "mean_difference": -1.4, "mean_absolute_difference_as_percent_of_the_mean_size": 0.5, "mean_absolute_difference_in_changes_between_members_as_percent_of_their_mean_size": 3.8}, "PBEsol against r²SCAN+rVV10": {"on_each_member's_sign": {"agree": 5, "disagree": 0}, "on_each_pair's_order": {"agree": 10, "disagree": 0}, "mean_difference": -24.4, "mean_absolute_difference_as_percent_of_the_mean_size": 7.3, "mean_absolute_difference_in_changes_between_members_as_percent_of_their_mean_size": 10.2}, "LDA against r²SCAN+rVV10": {"on_each_member's_sign": {"agree": 5, "disagree": 0}, "on_each_pair's_order": {"agree": 10, "disagree": 0}, "mean_difference": -9.8, "mean_absolute_difference_as_percent_of_the_mean_size": 2.9, "mean_absolute_difference_in_changes_between_members_as_percent_of_their_mean_size": 7.5}, "HSE06 against r²SCAN+rVV10": {"on_each_member's_sign": {"agree": 5, "disagree": 0}, "on_each_pair's_order": {"agree": 10, "disagree": 0}, "mean_difference": -2.8, "mean_absolute_difference_as_percent_of_the_mean_size": 0.8, "mean_absolute_difference_in_changes_between_members_as_percent_of_their_mean_size": 1.7}}}]}